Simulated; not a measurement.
{"material": "amorphous SiO₂/largely crystalline HfO₂ with an oxide layer of 50% Pr and 50% Ti, at 3.6×10¹⁴ cations/cm²", "family": "thinner and thicker dipole layers between amorphous silica and largely crystalline hafnia", "design": {"dopant": "Pr", "codopant": "Ti", "share": 50, "cations": 4}, "added_cations_1e14_per_cm2": {"Pr": 1.81, "Ti": 1.81}, "method": "Learned potentials made this structure. NEP89 quenched the two films, and PET-MAD relaxed them, and then, with every mass set to 25 u, melted the middle of the stack at 5000 K, held it at 3200 K for 4.5 ps, cooled it to 1400 K in 9 ps and then to 100 K, and relaxed it. r²SCAN in our DFT code at 500 eV (PAW, Γ point, dipole correction) then relaxed it for up to 12 steps, towards 0.12 eV/Å. Atoms tagged 0 stayed where the potentials put them, and those tagged 2 moved as one body. The undoped stacks' and crystalline oxides' values were calculated beforehand in our DFT code, with the same PAW files. A threshold shift is the vacuum step of a blank, which is the same stack with a layer of HfO₂, less this stack's. The learned potential is poor for open 4f shells, so it melted La in place of Pr, and only the DFT relaxation tells the two apart. There Pr is trivalent, with its 4f electrons held in the core, so their levels are left out of the gap. The blank's layer has as many cations as this one. What HSE06 adds to the blank is taken from a blank with eight. No cell was tested for whether bonds still join the silica to the hafnia.", "check_against_measurements": "At this dose the method failed its check. With La, Al and Y, mean shifts from the blank were 0.165 V off, where predicting no shift gives 0.166, though the three came out in the measured order. From the stack with no layer, which wasn't the check's zero, they were 0.05 V off. The measured values were interpolated or scaled from other doses, and the other elements and quantities are unchecked at this one. No measured shift was compared for Pr. Measured with Ti alone, in other stacks: about +0.25 V for 1 nm of its oxide (Maeng et al., Applied Physics Letters 96, 082905, 2010).", "limits": "There is no silicon channel, gate metal or fixed charge, and the layer was put at the interface by hand. The potentials have no explicit long-range electrostatics. PET-MAD's energies favour large dipoles more than r²SCAN's do, so it probably exaggerates differences between layers. The slab's free faces can set its gap. The melt's height is fixed by an assumed volume for each oxide, which the added thickness mostly repeats.", "note": "This is one small glass. Its step scatters from glass to glass by 0.6 to 1.2 V, depending on the layer, so only the mean of many is a prediction. A state's shares are as our DFT code divides it among the atoms, and another division would give other shares.", "caution": "Some of these results are doubtful; see the notes after them.", "zero_of_the_shifts": "The blank only adds HfO₂ to HfO₂, which should shift nothing, yet its vacuum step lies 0.21 ± 0.05 V from that of the stack with no layer, for an unknown cause. So the zero of these shifts is unsure by about that much, and those from the blank were mostly more negative than the measured ones.", "threshold_shift_of_all_cells_V": {"mean": -0.266, "standard_error": 0.067, "cells": 128, "mean_from_the_stack_with_no_layer": -0.053}, "r2SCAN": {"vacuum_step_hafnia_less_silica_eV": 0.284, "slab_gap_eV": 2.896, "highest_filled_state_shares": {"O": 0.94, "Si": 0.0, "Hf": 0.06, "Pr": 0.0, "Ti": 0.0}, "lowest_empty_state_shares": {"O": 0.21, "Si": 0.01, "Hf": 0.04, "Pr": 0.01, "Ti": 0.74}, "threshold_shift_V": -1.597, "largest_force_left_eV_per_angstrom": 0.06, "dopants": {"Pr": {"effective_coordination_number": 5.27, "oxygen_bond_angstrom": 2.399, "share_of_its_oxygens_on_Si": 0.4, "share_of_its_oxygens_on_Hf": 0.7}, "Ti": {"effective_coordination_number": 4.21, "oxygen_bond_angstrom": 1.847, "share_of_its_oxygens_on_Si": 0.44, "share_of_its_oxygens_on_Hf": 0.56}}, "Si_O_Si_bridges": 42, "oxygens_on_one_Si": 11, "O_O_bonds": 0}, "structure_from_the_learned_potentials": {"cell_angstrom": [10.5, 10.5, 28.0], "elements": "O Si O Si O O O Si Si Si Si O O O O O O O Si O O O O O O O O Si Si O O O Si Si Si Si O O O O O Si O Si Si O O Si O O O Si Si Si O O Si O O O O O O O O O O Si Si O O Si O O O O Hf O Hf O Hf O O O O O O O Hf O O O O Hf O Hf Hf Hf Hf Hf O O O O O O O O Hf Hf O O O O O O O O Hf Hf O O Hf O Hf O O Hf O Hf O Hf O O Hf O Hf O Hf Hf O Hf O O Pr O Ti O O O Ti O Pr O O", "tags": "11100011011101111000110011011101001011001111000111100000000100000100000112211211111112122112122122112222121111211122211212222222211211212212112211111111111", "positions_angstrom": [[8.727, 4.304, 12.171], [2.183, 3.502, 11.25], [8.5, 1.314, 10.401], [8.991, 2.382, 6.517], [5.299, 9.043, 7.416], [9.316, 6.219, 5.431], [7.954, 8.036, 15.189], [8.173, 8.849, 13.815], [4.609, 7.704, 7.999], [3.803, 4.16, 15.53], [7.518, 3.952, 13.256], [1.962, 10.265, 10.526], [9.418, 9.768, 7.778], [9.293, 8.322, 12.733], [6.945, 5.701, 9.913], [2.895, 5.018, 16.561], [4.383, 5.098, 9.65], [3.86, 3.095, 8.304], [1.38, 1.75, 6.876], [6.755, 5.609, 5.423], [3.325, 4.126, 12.199], [4.899, 7.587, 9.607], [10.026, 8.776, 5.43], [5.055, 3.831, 6.164], [6.03, 3.762, 12.615], [8.008, 2.663, 14.123], [8.08, 2.36, 7.871], [5.422, 6.165, 10.257], [10.015, 4.872, 11.373], [0.112, 6.313, 11.905], [10.437, 7.407, 7.628], [7.64, 5.243, 14.218], [5.292, 5.45, 6.097], [2.692, 6.386, 6.448], [2.638, 0.913, 9.607], [8.342, 5.941, 9.056], [5.132, 6.086, 11.865], [9.56, 5.224, 9.854], [0.071, 2.704, 6.789], [8.96, 0.892, 5.812], [1.943, 4.336, 9.874], [2.211, 10.09, 12.131], [0.669, 3.77, 11.841], [10.481, 7.955, 11.731], [9.948, 10.167, 6.28], [8.339, 5.241, 7.616], [8.464, 3.611, 5.598], [7.811, 1.293, 9.057], [6.792, 8.854, 12.943], [1.381, 8.607, 12.405], [2.814, 2.096, 10.733], [4.161, 2.634, 6.782], [5.199, 0.071, 7.931], [8.218, 5.172, 5.997], [0.951, 0.298, 6.277], [2.693, 2.35, 6.11], [10.4, 7.28, 5.998], [2.547, 5.174, 7.541], [3.906, 0.121, 8.909], [10.277, 8.421, 10.15], [8.208, 7.57, 8.897], [5.4, 6.366, 7.464], [3.919, 6.022, 5.414], [6.625, 0.3, 8.638], [1.715, 1.569, 8.439], [1.69, 0.815, 13.027], [4.995, 1.237, 6.805], [9.597, 8.398, 8.628], [3.162, 4.442, 8.869], [3.12, 7.67, 7.342], [1.366, 6.71, 5.596], [4.73, 4.753, 12.725], [5.275, 1.173, 17.16], [1.764, 9.785, 22.582], [1.765, 6.287, 22.587], [5.393, 3.006, 18.969], [4.082, 7.967, 18.454], [1.762, 2.784, 22.583], [6.32, 9.925, 17.031], [0.035, 6.226, 18.965], [3.725, 1.105, 18.469], [2.635, 7.983, 16.712], [7.957, 4.189, 16.754], [5.267, 6.231, 18.874], [7.808, 1.226, 16.605], [4.169, 4.537, 20.573], [8.128, 6.417, 18.07], [9.418, 4.543, 20.572], [2.914, 8.036, 22.158], [5.608, 10.105, 15.063], [1.527, 9.736, 15.105], [9.422, 8.035, 20.573], [2.732, 6.308, 18.722], [2.911, 1.035, 22.155], [6.69, 1.038, 20.769], [1.319, 6.303, 17.276], [0.328, 9.785, 21.053], [5.579, 6.287, 21.057], [1.711, 1.364, 14.979], [9.187, 8.001, 18.504], [9.415, 1.042, 20.57], [1.444, 4.537, 20.768], [9.455, 9.789, 22.521], [9.453, 2.79, 22.523], [1.132, 6.416, 15.008], [9.457, 6.287, 22.529], [10.312, 0.7, 16.597], [8.733, 10.363, 14.204], [1.328, 9.72, 17.257], [3.919, 4.555, 18.502], [6.694, 4.538, 20.767], [0.077, 4.729, 16.903], [3.076, 2.86, 14.951], [5.32, 9.764, 18.885], [4.165, 1.036, 20.573], [7.016, 6.286, 22.586], [4.206, 9.788, 22.531], [5.1, 4.057, 16.581], [6.603, 2.771, 17.371], [8.16, 1.037, 22.155], [2.783, 9.695, 18.672], [4.206, 6.284, 22.526], [8.165, 8.036, 22.157], [1.449, 8.036, 20.767], [2.911, 4.534, 22.157], [7.012, 2.789, 22.584], [6.696, 8.035, 20.769], [5.575, 2.788, 21.057], [7.015, 9.786, 22.583], [9.309, 1.091, 18.402], [0.039, 2.442, 14.763], [5.577, 9.786, 21.058], [7.996, 2.672, 18.791], [8.048, 9.643, 18.127], [0.326, 2.787, 21.054], [0.048, 9.904, 18.923], [8.163, 4.537, 22.156], [1.44, 1.036, 20.766], [9.242, 4.45, 18.413], [0.328, 6.288, 21.057], [2.878, 2.886, 18.62], [2.281, 7.97, 14.683], [4.171, 8.042, 20.576], [4.202, 2.786, 22.525], [9.999, 4.744, 14.751], [2.479, 0.886, 16.82], [5.14, 9.209, 13.64], [4.183, 7.779, 14.258], [4.461, 5.045, 14.305], [10.451, 2.741, 18.879], [8.978, 1.352, 15.114], [3.754, 9.833, 12.534], [6.699, 6.267, 16.177], [0.094, 8.004, 17.087], [5.441, 8.122, 16.944]]}, "structure_after_r2SCAN": {"cell_angstrom": [10.5, 10.5, 28.0], "elements": "O Si O Si O O O Si Si Si Si O O O O O O O Si O O O O O O O O Si Si O O O Si Si Si Si O O O O O Si O Si Si O O Si O O O Si Si Si O O Si O O O O O O O O O O Si Si O O Si O O O O Hf O Hf O Hf O O O O O O O Hf O O O O Hf O Hf Hf Hf Hf Hf O O O O O O O O Hf Hf O O O O O O O O Hf Hf O O Hf O Hf O O Hf O Hf O Hf O O Hf O Hf O Hf Hf O Hf O O Pr O Ti O O O Ti O Pr O O", "tags": "11100011011101111000110011011101001011001111000111100000000100000100000112211211111112122112122122112222121111211122211212222222211211212212112211111111111", "positions_angstrom": [[8.655, 4.302, 12.109], [2.116, 3.471, 11.206], [8.585, 1.258, 10.358], [8.991, 2.382, 6.517], [5.299, 9.043, 7.416], [9.316, 6.219, 5.431], [7.722, 8.054, 15.051], [7.988, 8.845, 13.674], [4.609, 7.704, 7.999], [3.616, 4.177, 15.379], [7.364, 3.969, 13.118], [1.853, 10.256, 10.443], [9.418, 9.768, 7.778], [9.149, 8.255, 12.659], [6.934, 5.709, 9.9], [2.724, 5.071, 16.385], [4.375, 5.121, 9.627], [3.86, 3.095, 8.304], [1.38, 1.75, 6.876], [6.755, 5.609, 5.423], [3.226, 4.192, 12.11], [4.898, 7.609, 9.595], [10.026, 8.776, 5.43], [5.055, 3.831, 6.164], [5.901, 3.775, 12.426], [7.773, 2.66, 13.976], [8.08, 2.36, 7.871], [5.415, 6.187, 10.242], [9.966, 4.846, 11.341], [0.05, 6.288, 11.874], [10.437, 7.407, 7.628], [7.435, 5.27, 14.06], [5.292, 5.45, 6.097], [2.692, 6.386, 6.448], [2.62, 0.896, 9.603], [8.342, 5.941, 9.056], [5.076, 6.144, 11.829], [9.555, 5.203, 9.815], [0.071, 2.704, 6.789], [8.96, 0.892, 5.812], [1.909, 4.288, 9.816], [2.056, 10.117, 12.063], [0.599, 3.728, 11.77], [10.386, 7.928, 11.714], [9.948, 10.167, 6.28], [8.339, 5.241, 7.616], [8.464, 3.611, 5.598], [7.832, 1.271, 9.048], [6.648, 8.862, 12.742], [1.263, 8.619, 12.365], [2.804, 2.075, 10.725], [4.161, 2.634, 6.782], [5.199, 0.071, 7.931], [8.218, 5.172, 5.997], [0.951, 0.298, 6.277], [2.693, 2.35, 6.11], [10.4, 7.28, 5.998], [2.547, 5.174, 7.541], [3.906, 0.121, 8.909], [10.257, 8.409, 10.134], [8.208, 7.57, 8.897], [5.4, 6.366, 7.464], [3.919, 6.022, 5.414], [6.625, 0.3, 8.638], [1.715, 1.569, 8.439], [1.479, 0.852, 12.902], [4.995, 1.237, 6.805], [9.597, 8.398, 8.628], [3.162, 4.442, 8.869], [3.12, 7.67, 7.342], [1.366, 6.71, 5.596], [4.634, 4.791, 12.631], [5.117, 1.181, 16.972], [1.556, 9.815, 22.396], [1.556, 6.317, 22.4], [5.189, 3.008, 18.78], [3.891, 7.988, 18.274], [1.554, 2.814, 22.396], [6.143, 9.922, 16.857], [-0.17, 6.264, 18.785], [3.561, 1.147, 18.288], [2.463, 7.994, 16.567], [7.767, 4.225, 16.573], [5.08, 6.245, 18.653], [7.662, 1.255, 16.434], [3.961, 4.567, 20.386], [7.946, 6.454, 17.86], [9.21, 4.573, 20.385], [2.706, 8.066, 21.972], [5.482, 10.137, 14.868], [1.388, 9.756, 14.951], [9.214, 8.065, 20.387], [2.533, 6.328, 18.571], [2.703, 1.065, 21.969], [6.481, 1.068, 20.583], [1.13, 6.325, 17.122], [0.12, 9.815, 20.867], [5.371, 6.317, 20.871], [1.469, 1.398, 14.867], [9.006, 8.033, 18.316], [9.207, 1.072, 20.384], [1.236, 4.567, 20.582], [9.247, 9.819, 22.335], [9.245, 2.819, 22.336], [0.933, 6.44, 14.848], [9.248, 6.317, 22.342], [10.177, 0.749, 16.372], [8.559, 10.362, 14.02], [1.167, 9.742, 17.099], [3.716, 4.575, 18.335], [6.485, 4.568, 20.58], [-0.093, 4.737, 16.775], [2.846, 2.911, 14.783], [5.142, 9.78, 18.698], [3.957, 1.066, 20.386], [6.808, 6.316, 22.399], [3.998, 9.818, 22.344], [4.912, 4.048, 16.414], [6.421, 2.778, 17.195], [7.952, 1.067, 21.968], [2.608, 9.728, 18.505], [3.998, 6.314, 22.34], [7.957, 8.066, 21.97], [1.24, 8.066, 20.58], [2.703, 4.564, 21.97], [6.804, 2.819, 22.397], [6.488, 8.065, 20.582], [5.367, 2.818, 20.87], [6.806, 9.815, 22.397], [9.148, 1.144, 18.218], [-0.185, 2.507, 14.587], [5.368, 9.816, 20.871], [7.804, 2.699, 18.616], [7.87, 9.655, 17.916], [0.118, 2.817, 20.867], [-0.143, 9.945, 18.725], [7.955, 4.567, 21.97], [1.232, 1.066, 20.58], [9.036, 4.49, 18.243], [0.12, 6.318, 20.87], [2.677, 2.912, 18.419], [2.118, 7.977, 14.556], [3.962, 8.072, 20.389], [3.994, 2.816, 22.339], [9.762, 4.781, 14.657], [2.313, 0.916, 16.654], [4.996, 9.217, 13.477], [4.014, 7.8, 14.082], [4.357, 5.068, 14.202], [10.266, 2.766, 18.676], [8.784, 1.364, 14.937], [3.611, 9.909, 12.41], [6.47, 6.269, 16.042], [-0.074, 8.035, 16.909], [5.234, 8.147, 16.751]]}, "notes_on_the_results": {"known_limit": "Where our DFT code holds a lanthanide's 4f shell in the core, it uses pslibrary's PAW files with an added f projector. That projector was set by agreement with VASP, so a repeat in VASP isn't wholly independent. "}, "run_times": ["melt and quench of 2 cells with the learned potential PET-MAD, 64 runs (155 atoms): 2,982 to 7,378 s each on 4 vCPUs (AMD EPYC, Intel Xeon).", "r²SCAN relaxation in our DFT code, 128 runs (155 atoms): 131 to 1,157 s each on 16 vCPUs (AMD EPYC, Intel Xeon).", "HSE06 single point in our DFT code, 4 runs (155 atoms): 582 to 663 s each on 16 vCPUs (AMD EPYC)."]}